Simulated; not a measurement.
{"formula": "Ga4SbAs3", "space_group": "P-43m", "property": "surface energy and band edges", "of": {"face": "(2 1 0)", "terminations": ["half a plane of As, with Ga at 0.71 Å beneath it as cut", "Ga, with half a plane of As at 0.62 Å and Ga at 1.25 Å beneath it as cut"]}, "method": {"name": "r²SCAN+rVV10 on a slab", "program": "dft"}, "notes": ["The cut isn't flat, but goes round some atoms.", "The cut breaks 6.7 Ga–As (2.47 Å) and 4.0 Ga–Sb (2.58 Å) bonds per nm², for the two new faces together.", "The slab's two sides differ, so its energy and stress are their means, and any pair of numbers is in the order of the terminations.", "The slab is bare and stoichiometric. A learned potential (PET-OMat) chose its cut.", "The values leave out spin–orbit coupling.", "The remaining notes are on the crystal's structure and ground state.", "The ground state's two gaps alone don't show whether spin–orbit coupling has inverted the bands.", "With spin–orbit coupling a gap in r²SCAN+rVV10 is usually too narrow, unless the bands are inverted, so it needn't be nearer the real one than the gap without."], "caution": "Some of these results are doubtful; see the notes after them.", "structure": {"cell": {"a": 5.764}, "sites": [["Ga", "4e", 0.2584, 0.2584, 0.2584], ["Sb", "1a", 0, 0, 0], ["As", "3c", 0, 0.5, 0.5]], "relaxed_in": "r²SCAN+rVV10", "starting_structure": "an ordered model of a disordered alloy, made by putting other elements into a structure from the Materials Project or the Crystallography Open Database and relaxing it with the learned potential PET-OMat", "slab": {"atoms": 48, "thickness_A": 15.5, "surface_cell": {"a": 5.76, "b": 12.89, "gamma": 90.0}}}, "values": {"mean_surface_energy_J_per_m2": null, "ionisation_energy_eV": null, "electron_affinity_eV": null}, "ground_state": {"method": "r²SCAN+rVV10", "program": "dft", "energy_above_hull_meV_per_atom": 29, "magnetic_order": "none"}, "notes_on_the_results": {"notes": ["As cut, the slab has an electric field inside, from a polar cut or from charge that passes between its sides, and it wasn't relaxed. Another termination of this face needn't have one. Such a field tilts a slab's levels, and makes its energy depend on its thickness. So its figures are unreliable, and none is given as a value.", "The remaining notes are on the crystal's structure and ground state.", "In r²SCAN+rVV10, a gap as narrow as this crystal's is often half the real one, or less."], "on_the_method": {"known_error": "None applies, since it gives no value."}}, "run_times": {"this_property": ["The learned potential PET-OMat, first guess at the structure, which DFT may not use (8 atoms): 10 s on 4 vCPUs (Intel Xeon).", "The learned potential PET-OMat, screening and relaxations of candidate slabs, 3 runs (at most 128 atoms): from 52 s (1 face) to 2.8 min (9 faces) on 16 vCPUs, summing to 4.7 min.", "r²SCAN+rVV10 single point, 21 runs: from 23 s (24 atoms, 20 k-points, cell with vacuum) to 7.7 min (96 atoms, 25 k-points, cell with vacuum) on 16 vCPUs, summing to 44 min.", "r²SCAN+rVV10 single point, 5 runs: from 17 s (8 atoms, 180 k-points) to 73 s (8 atoms, 1,300 k-points) on 4 vCPUs (AMD EPYC), summing to 2.7 min.", "r²SCAN+rVV10 relaxation in a fixed cell, 11 runs (cell with vacuum): from 25 s (24 atoms, 12 k-points, 4 steps) to 8.7 min (96 atoms, 12 k-points, 8 steps) on 16 vCPUs (AMD EPYC), summing to 25 min.", "r²SCAN+rVV10 single point with band energies, 5 runs (cell with vacuum): from 67 s (40 atoms, 20 k-points, bands at 22 k-points) to 9.8 min (96 atoms, 25 k-points, bands at 14 k-points) on 16 vCPUs (AMD EPYC), summing to 20 min.", "r²SCAN+rVV10 single point with band energies (8 atoms, 5×5×5 k-mesh, bands at 1 k-point): 8 s on 4 vCPUs (AMD EPYC).", "HSE06 single point with band energies (8 atoms, 5×5×5 k-mesh, bands at 1 k-point): 28 s on 16 vCPUs (AMD EPYC).", "HSE06 single point, 3 runs (6 k-points, cell with vacuum): from 5.0 min (24 atoms) to 61 min (48 atoms) on 16 vCPUs (AMD EPYC), summing to 2.1 h.", "HSE06 single point, 2 runs (64 atoms, 4 k-points, cell with vacuum): 2.0 to 2.5 h each on 32 vCPUs (Intel Xeon).", "Together these used 203 vCPU-hours.", "These runs were for 6 cuts of its faces together."]}}